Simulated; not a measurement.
{"formula": "Al2BiAs", "space_group": "I-42d", "property": "electric field gradients and quadrupole couplings", "method": {"name": "r²SCAN+rVV10", "program": "dft", "known_error": "In our tests on 74 crystals, 83 quadrupole couplings of various elements lay typically 10% from the measured ones, and within 25% four times in five, though small ones can be far off."}, "notes": ["The gradients are for atoms at rest. Vzz is the tensor's principal value of largest size. A coupling is the size of eQVzz/h, for the isotope's tabulated quadrupole moment Q (Stone, IAEA, INDC(NDS)-0833, 2021, and for Bi arXiv:2503.19488). The gradients are calculated with harder PAW data than usual, which can change the gradients at elements other than Bi by about a tenth.", "Spin–orbit coupling is left out, which can move the gradients at and beside Bi. In our tests it moved some heavy elements' by next to nothing, and Bi's in Bi₂Se₃ by over half.", "The remaining notes are on the crystal's structure and ground state.", "Without spin–orbit coupling, the gap in r²SCAN+rVV10 of a compound of Pb, Bi or Po can be far wider than the real one, as it is in PbTe and Bi₂Te₃.", "With spin–orbit coupling a gap in r²SCAN+rVV10 is usually too narrow, so it needn't be nearer the real one than the gap without."], "values": {"sites": {"Al": {"Vzz_1e21_V_per_m2": -0.59, "asymmetry": 0.62, "isotope": "27Al", "quadrupole_coupling_size_MHz": 2.08, "highest_NQR_line_MHz": 0.587}, "Bi": {"Vzz_1e21_V_per_m2": -2.61, "asymmetry": 0.0, "Vzz_axis": "along c", "isotope": "209Bi", "quadrupole_coupling_size_MHz": 26.6, "highest_NQR_line_MHz": 4.44}, "As": {"Vzz_1e21_V_per_m2": 1.33, "asymmetry": 0.0, "isotope": "75As", "quadrupole_coupling_size_MHz": 10.0, "highest_NQR_line_MHz": 5.0}}}, "structure": {"cell": {"a": 6.004, "c": 11.914}, "sites": [["Al", "8d", 0.2852, 0.25, 0.125], ["Bi", "4a", 0, 0, 0], ["As", "4b", 0, 0, 0.5]], "relaxed_in": "r²SCAN+rVV10", "starting_structure": "a calculated one from the Alexandria database"}, "ground_state": {"method": "r²SCAN+rVV10", "program": "dft", "energy_above_hull_meV_per_atom": 44, "magnetic_order": "none"}, "notes_on_the_results": {"notes": ["By Löwdin's projections, Bi's p orbital along the axis of Vzz holds 1.20 electrons, and the two across it 1.18 each on average. These counts move charge from anions to cations, so they compare only between sites with like neighbours, and to about 0.03 electron. In our tests an imbalance of under 0.2 electron followed the gradient poorly."]}, "run_times": {"this_property": ["r²SCAN+rVV10 single point with electric field gradients (8 atoms, 200 k-points, 800 eV cutoff): 28 s on 4 vCPUs (AMD EPYC).", "r²SCAN+rVV10 single point (8 atoms, 200 k-points): 16 s on 4 vCPUs (AMD EPYC).", "Together these used 2.9 vCPU-minutes."]}}